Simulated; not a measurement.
{"formula": "NaVH3BP2O10", "space_group": "C2/c", "property": "electronic permittivity and Born charges", "method": {"name": "HSE06 perturbation theory, with the ions held, on the structure from r²SCAN+U (U = 1 eV on V), in its magnetic order", "program": "dft", "known_error": "In our tests of HSE06 on 15 magnetic insulators, beside four in which it gave no value or didn't finish, the electronic permittivity was typically 6% from the measured one, and no crystal's mean error was much over 10%, except in two compounds of Eu, whose values were 20 and 51% too high, but no tested crystal was molecular or hydrogen-bonded."}, "notes": ["The indices and the reflectance, at normal incidence, hold well below the gap and above the vibrations, and the polarisability is by Clausius and Mossotti's relation. A single permittivity is a mean over directions, and the single index and the reflectance follow from the mean electronic permittivity. The principal indices are listed lowest first, and the birefringence is their spread.", "Tensors have x along a and y in the plane of a and b, and a Born tensor is that of the atom at its site's listed position, with a row for each direction of the field. An element's sites are numbered in the structure's order.", "The remaining notes are on the crystal's structure and ground state.", "In our tests on oxides, the gap in r²SCAN with a U missed measured ones by 0.5 eV on average, and was about as often too wide as too narrow.", "r²SCAN+U can choose the wrong magnetic order, or give one to a crystal that really has none."], "caution": "Some of these results are doubtful; see the notes after them.", "values": {"electronic_permittivity": 2.71, "refractive_index": 1.65, "principal_refractive_indices": [1.607, 1.653, 1.674], "birefringence": 0.066, "reflectance_below_the_gap": 0.059, "electronic_polarisability_Å3_per_formula_unit": 15.2, "electronic_permittivity_tensor": [[2.66, 0, -0.1], [0, 2.73, 0], [-0.1, 0, 2.72]], "born_charges_e": [{"site": "Na", "mean": 1.19, "tensor": [[1.26, 0, 0.02], [0, 1.17, 0], [0.03, 0, 1.15]]}, {"site": "V", "mean": 3.53, "tensor": [[2.78, -0.41, -0.48], [0.48, 3.74, -0.01], [-0.1, 0.18, 4.06]]}, {"site": "H1", "mean": 1.06, "tensor": [[1.68, 0.68, -0.51], [1.13, 0.82, -0.43], [-1.14, -0.55, 0.68]]}, {"site": "H2", "mean": 0.56, "tensor": [[0.76, 0.23, -0.1], [0.21, 0.5, 0.01], [-0.05, 0.03, 0.42]]}, {"site": "B", "mean": 2.56, "tensor": [[2.76, 0, 0.43], [0, 2.46, 0], [0.27, 0, 2.47]]}, {"site": "P", "mean": 3.72, "tensor": [[3.39, -0.32, -0.25], [-0.54, 3.98, 0.27], [-0.4, 0.37, 3.8]]}, {"site": "O1", "mean": -1.39, "tensor": [[-1.39, 0.24, -0.25], [0.16, -1.23, 0.48], [-0.26, 0.49, -1.54]]}, {"site": "O2", "mean": -1.68, "tensor": [[-2.53, 0.49, -0.42], [0.57, -1.37, 0.04], [-0.42, 0.01, -1.15]]}, {"site": "O3", "mean": -1.77, "tensor": [[-1.76, -0.12, 0.27], [-0.36, -1.79, 0.65], [0.59, 0.69, -1.76]]}, {"site": "O4", "mean": -1.78, "tensor": [[-1.29, -0.27, 0.27], [-0.41, -2.55, 0.73], [0.32, 0.83, -1.5]]}, {"site": "O5", "mean": -1.84, "tensor": [[-1.41, 0.35, 0.75], [0.32, -1.63, -0.79], [0.69, -0.78, -2.47]]}]}, "structure": {"cell": {"a": 10.396, "b": 8.25, "c": 9.13, "beta": 116.09}, "sites": [["Na", "4e", 0, 0.1338, 0.25], ["V", "4c", 0.25, 0.25, 0], ["H", "4d", 0.25, 0.25, 0.5], ["H", "8f", -0.0146, 0.3251, 0.9233], ["B", "4e", 0, 0.5263, 0.25], ["P", "8f", 0.2217, 0.0687, 0.6758], ["O", "8f", 0.0588, 0.3759, 0.8998], ["O", "8f", 0.1122, 0.4182, 0.2511], ["O", "8f", 0.1613, 0.197, 0.5386], ["O", "8f", 0.171, 0.102, 0.1115], ["O", "8f", 0.1721, 0.1047, 0.8063]], "relaxed_in": "r²SCAN+U (U = 1 eV on V)", "starting_structure": "a measured one from the Crystallography Open Database"}, "ground_state": {"method": "r²SCAN+U", "program": "dft", "energy_above_hull_meV_per_atom": 0, "magnetic_order": "antiferromagnetic"}, "notes_on_the_results": {"notes": ["The structure's stability wasn't tested in HSE06. In r²SCAN+U a vibration at Γ is imaginary, at 561i cm⁻¹."]}, "run_times": {"this_property": ["HSE06 single point (36 atoms, 16 k-points, spin-polarised): 7.3 min on 16 vCPUs (AMD EPYC).", "HSE06 DFPT permittivity and Born charges with their ground state (36 atoms, 16 k-points, further k-points of its own for the field's response, spin-polarised): 7.2 min on 32 vCPUs (AMD EPYC).", "Together these used 5.8 vCPU-hours."]}}